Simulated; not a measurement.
{"formula": "K3Ca2TaO6", "space_group": "C2/m", "property": "orbital make-up of the electronic states", "method": {"name": "r²SCAN, with Löwdin's projections of the states", "program": "our DFT code", "known_error": "In our tests on 61 crystals, our DFT code and VASP agreed within 0.05 eV on a centre and 1 point on a share nine times in ten, but another choice of orbitals often changes a share by 10 to 60% of itself, and typically moves a centre by 0.1 eV, or by 0.3 for an early metal's d and 0.7 for a metal's p."}, "notes": ["Our DFT code projects the states on free atoms' orbitals, made orthogonal by Löwdin's method, and our own script averages over energy, so counts and shares are approximate.", "A shell's centre is the mean energy of the middle 80% of its filled states, over all its element's atoms, and its marks are the means around their 10% and 90% points. Its count includes its share of the bonds, so a formally empty shell has one too.", "What a shell has below the lowest energy that is counted, as in the 2s bands of N, O and F, is left out, so its count can be short.", "Energies are from the valence-band top, and states are counted down to −12 eV, or −17 for K 3p. A shell may have gaps between its marks, so its centre is a mean and needn't be a level. Weight in a distant band can pull a mark far out, and the centre too.", "The shares of the highest filled and the lowest empty state are means over any states that are degenerate with them. Those within 0.3 eV can differ, since a flatter band nearby can outweigh that state.", "The rest of the states lies in shells that aren't named, such as most elements' outer s, or in no orbital, as between the atoms. Most metals' empty p shells aren't projected on, so their neighbours' counts and shares take in part of that weight.", "The empty d shell of Ca is projected on for the shares, and not for the counts.", "The d shell of Ca is wide enough to take in part of the neighbours' states, so its weight in the filled states can be too high.", "These states are calculated without spin–orbit coupling, which would split Ta 5d.", "The remaining notes are on the crystal's structure and ground state.", "In a wide-gap oxide of Ti, V, Nb, Ta, Mo or W, the gap in r²SCAN is typically 0 to 15% below the measured edge of absorption, by our tests."], "structure": {"cell": {"a": 5.83, "b": 10.084, "c": 6.398, "beta": 107.72}, "sites": [["K", "2a", 0, 0, 0], ["K", "4g", 0, 0.3303, 0], ["Ca", "4h", 0, 0.1665, 0.5], ["Ta", "2d", 0, 0.5, 0.5], ["O", "4i", 0.2728, 0, 0.6847], ["O", "8j", 0.2063, 0.3552, 0.6841]], "relaxed_in": "r²SCAN", "starting_structure": "a calculated one from the Alexandria database"}, "values": {"filled_shells": {"K 3p": {"electrons_per_atom": 6.0, "centre_eV": -12.24, "lower_mark_eV": -12.7, "upper_mark_eV": -12.0}, "Ta 5d": {"electrons_per_atom": 2.4, "centre_eV": -2.68, "lower_mark_eV": -3.0, "upper_mark_eV": -2.3}, "O 2p": {"electrons_per_atom": 5.2, "centre_eV": -1.27, "lower_mark_eV": -2.8, "upper_mark_eV": -0.2}}, "shares_within_0.3_eV_of_the_valence_band_top_percent": {"O 2p": 95, "Ca 3d": 1, "the rest": 3}, "shares_within_0.3_eV_of_the_conduction_band_bottom_percent": {"Ta 5d": 37, "Ca 3d": 20, "O 2p": 11, "the rest": 32}, "shares_of_the_highest_filled_state_percent": {"O 2p": 97, "the rest": 3}, "shares_of_the_lowest_empty_state_percent": {"Ta 5d": 34, "Ca 3d": 23, "O 2p": 9, "the rest": 34}}, "ground_state": {"method": "r²SCAN", "program": "our DFT code", "energy_above_hull_meV_per_atom": 0, "magnetic_order": "none"}, "notes_on_the_results": {"notes": ["The highest energy at which K 3p holds most of the states is −11.90 eV, and the next band begins 8.65 eV above that."]}, "run_times": {"this_property": ["Our DFT code, r²SCAN single point with density of states, 2 runs (12 atoms, 100 k-points, 1,296-point k-mesh for the density of states): 25 to 41 s each on 16 vCPUs (Intel Xeon).", "Of these, the runs added for the analysis of the shells (methods run: r²SCAN) used 11 vCPU-minutes.", "Of these, the runs added for the analysis of the band edges (methods run: r²SCAN) used 6.7 vCPU-minutes.", "A calculation may also rest on runs that weren't added for it."]}}